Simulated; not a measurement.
{"property": "formation energy and charge levels of a defect in a 2D semiconductor or insulator", "host": "monolayer SnS₂ (1T)", "formula": "SnS2", "defect": "W on a site of Sn", "symbol": "W_Sn", "series": ["Atoms on a site of Sn, in monolayer SnS₂, with what is put in changing", "Monolayers with W on the site of a cation, with the host changing"], "method": "Plane-wave PAW DFT in our DFT code, on a free-standing monolayer that repeats only in its plane, with no symmetry and no vibrations. r²SCAN+rVV10 made 60 rough relaxations in a cell of 36 sites at one k-point, from different sites, remade bonds, random moves and net spins, and from the lowest neutral shapes among 120 relaxations in a learned potential. The search had no starts from the learned potential PET-MAD. In 3,051 other cases its starts gave a neutral form over 0.1 eV (4% of a typical gap) below the other first starts' in 1.0%, and such a form of another defect in 2.4%. That test covered only neutral states. r²SCAN+rVV10 relaxed the lowest few at each charge in the main cell of 108 sites at Γ, and HSE06, which has no dispersion here, relaxed the lowest few of those, and each charge's shape at the next. r²SCAN+rVV10 also tried HSE06's lowest. rev-vdW-DF2 relaxed only r²SCAN+rVV10's lowest, or failing that HSE06's. Each of these three functionals has its own lattice, which is held. Forces were brought under 0.025 eV/Å. The charges from −2 to +2 were tried. The screened hybrid is a single point on HSE06's structure. It is r²SCAN with a share of exact exchange that follows the sheet's calculated screening, from 13% at short range to 100% at long range. Spin–orbit coupling is only in the values that name it, which are single points with any moment along the normal. Each listed charge's lowest state in the main cell was tested by our DFT code's search for lower electronic states. A charged cell is corrected to a lone defect by our own form of the dielectric-slab correction (after Komsa and others, Phys. Rev. X 4, 031044), with r²SCAN+rVV10's static polarisabilities and the far atoms' potentials.", "lab_check_and_known_error": "This kind missed its lab check for levels, sites and ionisation energies, and passed it for the type of doping. The levels were measured by tunnelling in Mo and W dichalcogenides on substrates, while these sheets are free, and are themselves uncertain by 0.1 to 0.35 eV. With spin–orbit shifts added, HSE06's one-electron levels missed 21 measured depths by 0.30 eV on average (14% of the gap, against a mark of 10%), mostly by being shallower, and ordered 87% of clearly different pairs rightly. Its charge transition levels missed 12 by 0.29 eV (15%), the screened hybrid's by 0.27 (14%), and both ordered only 55% rightly. HSE06 had the measured type of doping in 24 of 26 cases, and the site, shape or spin in 10 of 14, some of them measured on thicker crystals, and two hosts' ionisation energies missed by 3% on average. Before doubtful measurements were set aside those were 25 of 29, 10 of 15 and, for three hosts, 6%. No formation energy was checked against a measurement. In r²SCAN+rVV10, and mostly in Mo and W dichalcogenides, a cell about twice as large moved formation energies and levels by 0.02 eV on average (under 1% of the mean energy or gap), though a shallow carrier's can move by 0.2. In that functional VASP repeated 49 formation energies to 0.02 eV on average (0.7% of their mean size), and 99 levels to under 0.01 eV (0.3% of the gap). In 59 cases from across this kind, a search with three times the starts found an HSE06 state that was over 0.1 eV lower (4% of a typical gap) at 10 of 195 charges, by up to 0.85 eV, though at none in a Mo or W dichalcogenide.", "definitions": "A defect counts as named while its guests stay near their sites and no other atom leaves its own by most of a bond. Other defects of the same atoms, such as swaps, weren't searched in full. Charge transition levels are thermodynamic, between the lowest shapes and spins found at each charge, and include the weakly screened energy of charging a sheet in vacuum. Of the band gaps, only the screened hybrid's and G₀W₀'s have that energy too, so a level just beyond another method's edge (a negative depth) can be inside a free sheet's gap. The screened hybrid's depths can be a few tenths of an eV too large, as its gap is mostly wider than G₀W₀'s and lacks spin–orbit coupling. A substrate or a dielectric would narrow the gap, and make donors and acceptors shallower. A carrier spreads over the cell if its mean weight on the outer half of the atoms is over 60% of that on all. A charge that is only such a carrier isn't counted, and a method that doesn't hold a charge has no value for its levels. A defect that is positive at mid-gap acts as a donor, and one that is negative as an acceptor, while a neutral one may still be a deep trap. There two charges are given where a level lies within 0.1 eV, and a neutral defect's spread carrier counts as given up. The screening length is 2π times the in-plane polarisability. One-electron levels are Kohn–Sham eigenvalues above that method's valence band, aligned by the far atoms with no charge correction. They're among the ten bands on either side of the last filled one, less those that spread over the cell. Without spin or spin–orbit coupling each holds two electrons. HSE06's solid reservoirs have r²SCAN+rVV10's cells, which are scaled to its own minimum unless they hold layers, chains or molecules. In a limit that is rich in one of the host's elements, the monolayer sets the other's, and no further compound is considered. A method in which the monolayer is unstable against its elements has no such limits. Heights count from the bent sheet, and nearest atoms are in Å from the defect's middle, with z along the normal. Moments are Hirshfeld's. A small v is a vacancy.", "notes": ["In HSE06 the level to the charge -2 lies well inside the conduction band, and isn't listed.", "In HSE06 the charge +2 is stable over less than 0.15 eV, which is within the method's error."], "host_values": {"lattice_constants_Å": {"HSE06": [3.66], "r²SCAN+rVV10": [3.655], "rev-vdW-DF2": [3.683]}, "bonds_in_HSE06_Å": {"Sn–S": [2.56]}, "band_gap_eV": {"HSE06": 2.52, "screened hybrid": 3.58, "r²SCAN+rVV10": 1.95, "rev-vdW-DF2": 1.48, "r²SCAN+rVV10 with spin–orbit coupling": 1.96, "G₀W₀ from r²SCAN, on HSE06's structure": 3.38}, "valence_band_from_the_vacuum_eV": {"HSE06": -7.44, "screened hybrid": -8.03, "r²SCAN+rVV10": -7.11, "rev-vdW-DF2": -6.95, "r²SCAN+rVV10 with spin–orbit coupling": -7.11}, "static_screening_length_in_r²SCAN+rVV10_Å": 46.2, "carriers_trapped_by_the_perfect_sheet": {"about": "In the same cells and methods, the sheet with no defect was searched for a pair of holes or of electrons that traps itself, from joined atoms and broken bonds, and in HSE06 for a single carrier, from a few distortions. A positive depth means that they are lower trapped than in the band, and a negative one that the state is metastable. No barrier to trapping was calculated, and none of this was checked against a measurement.", "states": [{"carriers": "two holes", "structure_in_HSE06": "Of the host's atoms, these have drawn together: S–S from 3.66 to 2.11 Å. Of the host's atoms, these have drawn apart: S–Sn from 2.56 to 3.73 Å and S–Sn from 2.56 to 3.74 Å. The sheet bends by 0.2 Å across the cell.", "transition": "(+2/0)", "above_the_valence_band_eV": {"HSE06": 0.08, "screened hybrid": 0.51, "r²SCAN+rVV10": -0.37}}]}, "formation_energy_eV_per_formula_unit": {"HSE06": -1.36, "r²SCAN+rVV10": -1.38, "rev-vdW-DF2": -1.11}}, "formation_energy_when_neutral_eV": {"from bcc W and α-Sn": {"HSE06": 0.31, "r²SCAN+rVV10": 0.48, "rev-vdW-DF2": 0.25}, "on the two limits": "They are lower bounds, since a guest's own compounds with the host's elements may form first, which can raise them by several eV.", "Sn-rich, with W from bcc W": {"HSE06": 0.31, "r²SCAN+rVV10": 0.48, "rev-vdW-DF2": 0.25}, "S-rich, with W from bcc W": {"HSE06": -1.05, "r²SCAN+rVV10": -0.9, "rev-vdW-DF2": -0.86}}, "charge_with_the_Fermi_level_at_mid_gap": {"HSE06": "0", "screened hybrid": "0", "r²SCAN+rVV10": "0", "rev-vdW-DF2": "0"}, "charges_stable_within_the_gap": {"HSE06": [2, 1, 0, -1], "screened hybrid": [2, 1, 0, -1]}, "charge_transition_levels": [{"transition": "(+2/+1)", "from_the_vacuum_eV": {"HSE06": -7.17, "screened hybrid": -7.27, "r²SCAN+rVV10": -7.13, "rev-vdW-DF2": -7.05, "r²SCAN+rVV10 with spin–orbit coupling": -7.13}, "above_the_valence_band_eV": {"HSE06": 0.27, "screened hybrid": 0.76, "r²SCAN+rVV10": -0.02, "rev-vdW-DF2": -0.11, "r²SCAN+rVV10 with spin–orbit coupling": -0.02}, "below_the_conduction_band_eV": {"HSE06": 2.26, "screened hybrid": 2.83, "r²SCAN+rVV10": 1.97, "rev-vdW-DF2": 1.59, "r²SCAN+rVV10 with spin–orbit coupling": 1.98}, "notes_on_the_results": {"caution": ["In HSE06 the perfect sheet's own level for trapped holes is deeper than this one or within 0.2 eV of it, so in this step the defect holds them little better, if at all."]}}, {"transition": "(+1/0)", "from_the_vacuum_eV": {"HSE06": -6.49, "screened hybrid": -6.6, "r²SCAN+rVV10": -6.46, "rev-vdW-DF2": -6.36, "r²SCAN+rVV10 with spin–orbit coupling": -6.45}, "above_the_valence_band_eV": {"HSE06": 0.95, "screened hybrid": 1.43, "r²SCAN+rVV10": 0.66, "rev-vdW-DF2": 0.59, "r²SCAN+rVV10 with spin–orbit coupling": 0.66}, "below_the_conduction_band_eV": {"HSE06": 1.58, "screened hybrid": 2.16, "r²SCAN+rVV10": 1.3, "rev-vdW-DF2": 0.9, "r²SCAN+rVV10 with spin–orbit coupling": 1.3}}, {"transition": "(0/-1)", "from_the_vacuum_eV": {"HSE06": -5.5, "screened hybrid": -5.55, "r²SCAN+rVV10": -5.44, "rev-vdW-DF2": -5.42, "r²SCAN+rVV10 with spin–orbit coupling": -5.43}, "above_the_valence_band_eV": {"HSE06": 1.94, "screened hybrid": 2.47, "r²SCAN+rVV10": 1.68, "rev-vdW-DF2": 1.53, "r²SCAN+rVV10 with spin–orbit coupling": 1.68}, "below_the_conduction_band_eV": {"HSE06": 0.58, "screened hybrid": 1.11, "r²SCAN+rVV10": 0.28, "rev-vdW-DF2": -0.04, "r²SCAN+rVV10 with spin–orbit coupling": 0.28}}], "agreement_of_the_methods": "HSE06, r²SCAN+rVV10 and rev-vdW-DF2 agree on the sign of the formation energy from the elements, and span 0.23 eV, or 48% of the largest. HSE06, screened hybrid, r²SCAN+rVV10 and rev-vdW-DF2 agree on its charge at mid-gap. From the vacuum, the 4 functionals' (+2/+1) levels span 0.22 eV, or 9% of HSE06's gap. From the vacuum, the 4 functionals' (+1/0) levels span 0.24 eV, or 10% of HSE06's gap. From the vacuum, the 4 functionals' (0/-1) levels span 0.13 eV, or 5% of HSE06's gap.", "states": [{"charge": 2, "method": "HSE06", "net_spin_μB": 0, "structure": "One W lies 0.64 Å along the normal from a site of Sn, with 6 S at 2.22 (×3) and 2.63 (×3) Å. Around a taken site of Sn, S–S has closed from 3.66 to 3.20 Å (×2) and S–S has closed from 3.66 to 3.21 Å.", "Bader_charges_e": ["W +1.96"], "one_electron_levels_in_the_gap_eV": {"HSE06": ["1.79 (×2): empty, 54% on S, 26% on W, 20% on Sn", "2.27: empty, 52% on S, 37% on W, 12% on Sn"], "r²SCAN+rVV10 with spin–orbit coupling": ["1.15 (×2): empty", "1.20 (×2): empty", "1.65 (×2): empty"]}, "charge_correction_eV": 2.37, "nearest_atoms": ["W 0.00 0.00 0.75", "S 0.00 -1.85 -1.12", "S 1.60 0.93 -1.12", "S -1.61 0.93 -1.12", "S 1.74 -1.00 1.69", "S -1.74 -1.00 1.69", "S 0.00 2.02 1.69", "Sn -1.93 3.19 -0.03", "Sn 1.92 3.20 -0.04", "Sn -3.73 0.07 -0.04", "Sn 3.73 0.07 -0.05", "Sn -1.80 -3.27 -0.04", "Sn 1.80 -3.27 -0.05"]}, {"charge": 1, "method": "HSE06", "net_spin_μB": 1, "structure": "One W lies 0.44 Å along the normal and 0.16 Å sideways from a site of Sn, with 6 S at 2.17, 2.37 (×2), 2.50 (×2) and 2.73 Å. Of the host's atoms, these have drawn apart: S–Sn from 2.56 to 3.03 Å (×2).", "largest_moments_μB": ["W 0.70"], "Bader_charges_e": ["W +1.88"], "one_electron_levels_in_the_gap_eV": {"HSE06": ["0.60: up, filled, 52% on S, 36% on W, 12% on Sn", "2.05: up, empty, 55% on S, 24% on W, 22% on Sn", "2.27: up, empty, 51% on S, 35% on W, 15% on Sn", "1.99: down, empty, 50% on S, 25% on Sn, 25% on W", "2.17: down, empty, 56% on S, 25% on Sn, 19% on W", "2.51: down, empty, 53% on S, 27% on W, 20% on Sn"], "r²SCAN+rVV10 with spin–orbit coupling": ["0.66: filled", "1.30: empty", "1.36: empty", "1.44: empty", "1.66: empty", "1.83: empty"]}, "charge_correction_eV": 0.6, "nearest_atoms": ["W 0.00 0.00 0.51", "S 1.52 -0.88 1.78", "S -0.13 -1.81 -1.20", "S 1.51 1.02 -1.20", "S -1.80 1.04 -1.25", "S -1.93 -0.95 1.51", "S -0.14 2.15 1.51", "Sn -2.00 3.23 -0.02", "Sn -3.79 0.12 -0.02", "Sn 1.69 3.27 0.07", "Sn -1.99 -3.10 0.07", "Sn 1.65 -3.23 -0.13", "Sn 3.62 0.19 -0.13"]}, {"charge": 0, "method": "HSE06", "net_spin_μB": 2, "structure": "One W lies 0.06 Å along the normal from a site of Sn, with 6 S at 2.43 (×3) and 2.47 (×3) Å.", "largest_moments_μB": ["W 1.35"], "Bader_charges_e": ["W +1.83"], "one_electron_levels_in_the_gap_eV": {"HSE06": ["0.64 (×2): up, filled, 49% on S, 39% on W, 12% on Sn", "2.00: up, empty, 50% on W, 40% on S, 10% on Sn", "2.21 (×2): down, empty, 53% on S, 28% on Sn, 19% on W", "2.52: down, empty, 46% on S, 35% on W, 18% on Sn"], "r²SCAN+rVV10 with spin–orbit coupling": ["0.65: filled", "0.77: filled", "1.44: empty", "1.58: empty", "1.69: empty", "1.92: empty"]}, "nearest_atoms": ["W 0.00 0.00 0.08", "S 1.73 1.00 -1.36", "S 0.00 -2.00 -1.36", "S -1.73 1.00 -1.36", "S 1.76 -1.01 1.42", "S -1.76 -1.01 1.42", "S 0.00 2.03 1.42", "Sn -1.83 3.17 0.01", "Sn 1.83 3.17 0.01", "Sn -3.66 0.01 0.01", "Sn 1.82 -3.17 0.01", "Sn 3.66 0.01 0.01", "Sn -1.82 -3.17 0.01"], "next_states_found": [{"higher_by_eV": {"HSE06": 0.39}, "net_spin_μB": 0, "structure": "One W lies 0.37 Å along the normal and 0.19 Å sideways from a site of Sn, with 6 S at 2.24, 2.35 (×2), 2.45 (×2) and 2.73 Å and 2 Sn at 3.56 Å."}]}, {"charge": -1, "method": "HSE06", "net_spin_μB": 3, "structure": "One W lies on a site of Sn, with 6 S at 2.47 Å.", "largest_moments_μB": ["W 1.97", "S 0.06", "S 0.06", "S 0.06", "S 0.06", "S 0.06", "S 0.06"], "Bader_charges_e": ["W +1.64"], "one_electron_levels_in_the_gap_eV": {"HSE06": ["1.04 (×2): up, filled, 44% on W, 42% on S, 14% on Sn", "1.31: up, filled, 51% on W, 41% on S, 8% on Sn", "0.08: down, filled, 93% on S, 7% on Sn"], "r²SCAN+rVV10 with spin–orbit coupling": ["0.09 (×3): filled", "0.94: filled", "1.08: filled", "1.35: filled", "1.82: empty"]}, "charge_correction_eV": 0.6, "nearest_atoms": ["W 0.00 0.00 0.00", "S 0.00 2.04 1.39", "S -1.77 -1.02 1.39", "S 1.76 -1.02 1.39", "S 0.00 -2.04 -1.40", "S 1.77 1.02 -1.40", "S -1.77 1.02 -1.40", "Sn -3.63 0.00 0.00", "Sn -1.82 3.15 0.00", "Sn -1.82 -3.15 0.00", "Sn 1.82 -3.15 0.00", "Sn 3.63 0.00 0.00", "Sn 1.82 3.15 0.00"], "next_states_found": [{"higher_by_eV": {"HSE06": 0.3}, "net_spin_μB": 1, "structure": "One W lies on a site of Sn, with 6 S at 2.43 (×4) and 2.46 (×2) Å."}]}], "lowest_neutral_shapes_of_the_search": [{"method": "r²SCAN+rVV10, roughly, in the small cell", "above_the_lowest_eV": 0.0, "net_spin_μB": 2, "structure": "One W lies 0.09 Å along the normal from a site of Sn, with 6 S at 2.42 (×3) and 2.48 (×3) Å."}, {"method": "r²SCAN+rVV10, roughly, in the small cell", "above_the_lowest_eV": 0.35, "net_spin_μB": 0, "structure": "One W lies 0.37 Å along the normal and 0.11 Å sideways from a site of Sn, with 6 S at 2.29, 2.31, 2.34, 2.42, 2.57 and 2.65 Å and 1 Sn at 3.59 Å."}], "run_times": ["r²SCAN+rVV10 single point in our DFT code (36 atoms): 12 s on 4 vCPUs (AMD EPYC).", "r²SCAN+rVV10 rough relaxations of the search, up to eight in turn, in our DFT code, 15 runs (36 atoms): 41 to 1,082 s each on 4 vCPUs (AMD EPYC 9755).", "relaxations with a learned potential, and not DFT (36 atoms): 5 s on one shared H100.", "r²SCAN+rVV10 single point in our DFT code, 7 runs (108 atoms): 27 to 129 s each on 16 vCPUs (AMD EPYC, AMD EPYC 9755).", "r²SCAN+rVV10 relaxation in our DFT code, 8 runs (108 atoms): 133 to 316 s each on 16 vCPUs (AMD EPYC 9755, Intel Xeon 6975P-C).", "HSE06 single point in our DFT code (108 atoms): 14 s on one H100.", "HSE06 relaxation in our DFT code, 12 runs (108 atoms): 12 to 23 s each on one H100.", "HSE06 search for a lower electronic state in our DFT code, 6 runs (108 atoms): 25 to 230 s each on one H100.", "r²SCAN+rVV10 search for a lower electronic state in our DFT code, 6 runs (108 atoms): 266 to 2,987 s each on 16 vCPUs (AMD EPYC 9755, Intel Xeon 6975P-C).", "screened hybrid single point in our DFT code (108 atoms): 26 s on one H200.", "screened hybrid single point with a search for a lower electronic state in our DFT code, 5 runs (108 atoms): 34 to 98 s each on one H100.", "rev-vdW-DF2 single point in our DFT code (108 atoms): 23 s on 16 vCPUs (AMD EPYC).", "rev-vdW-DF2 relaxation with a search for a lower electronic state in our DFT code, 5 runs (108 atoms): 99 to 305 s each on 16 vCPUs (AMD EPYC 9755, Intel Xeon 6975P-C).", "r²SCAN+rVV10 spin–orbit single point in our DFT code (108 atoms): 13 s on one H200.", "r²SCAN+rVV10 spin–orbit single point with a search for a lower electronic state in our DFT code, 5 runs (108 atoms): 15 to 32 s each on one H100."]}